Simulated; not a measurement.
{"formula": "ReSi", "space_group": "P2_13", "property": "relaxed structure and ground state", "method": {"name": "optB86b-vdW", "program": "VASP 6.6.1", "in_general": "The crystal is relaxed with density functional theory in VASP, a plane-wave PAW code, using optB86b-vdW, a nonlocal van der Waals functional, with spin. DFT starts from a learned potential's guess (PET-MAD or PET-OMat) where that lies near the starting structure, and from the starting structure too where the guess goes far. A few collinear magnetic orders are tried wherever a moment survives, and the relaxation keeps the starting symmetry unless such an order lowers it. All this is at 0 K, for perfectly ordered crystals, without zero-point energy, spin–orbit coupling or a Hubbard U. VASP gives the energies, forces and stresses, and our own optimiser moves the atoms and the cell, with the stress corrected for the finite cutoff."}, "structure": {"cell": {"a": 4.787}, "sites": [["Re", "4a", 0.1157, 0.1157, 0.1157], ["Si", "4a", 0.4055, 0.4055, 0.4055]], "relaxed_in": "optB86b-vdW", "starting_structure": "a measured one from the Crystallography Open Database", "before_relaxation": {"space_group": "P2_13", "cell": {"a": 4.775}, "sites": [["Re", "4a", 0.11, 0.11, 0.11], ["Si", "4a", 0.41, 0.41, 0.41]]}}, "values": {"volume_Å3_per_atom": 13.71, "density_g_per_cm3": 12.98, "formation_energy_eV_per_atom": -0.259, "band_gap_eV": 0.0, "magnetic_order": "none"}, "measured": ["Measured at an unlisted temperature: a = 4.775 Å (McNees and Searcy, Journal of the American Chemical Society 77, 5290, 1955; COD 4124670). The relaxed volume is 0.8% larger. In the measured cell, the relaxed fractional coordinates put every atom within 0.05 Å of its measured place."], "notes_on_the_results": {"notes": ["Relaxed ReSi: space group P2_13, 8 atoms in the primitive cell, 13.71 Å³ per atom, 12.98 g/cm³", "Neighbours: Re has 7 Si (1 at 2.40, 3 at 2.50 and 3 at 2.69 Å) and 6 Re at 2.93 Å. Si has 7 Re (1 at 2.40, 3 at 2.50 and 3 at 2.69 Å). The shortest Si–Si distance is 2.96 Å.", "Formation energy: −0.259 eV per atom, from hcp Re (space group P6_3/mmc) and Si (space group Fd-3m).", "Magnetism: no moments. No lower state came from starting with parallel spins.", "Band gap (optB86b-vdW): none, so it is a metal. The density of states at the Fermi level, averaged over about 0.1 eV, is 0.67 per eV per atom."]}, "run_times": {"this_calculation": ["VASP, optB86b-vdW single point, 4 runs (8 atoms): from 19 s (54 k-points, spin-polarised, light settings) to 46 s (432 k-points) on 16 vCPUs (AMD EPYC), summing to 2.0 min.", "The learned potential PET-OMat, finite-difference Hessian to precondition DFT's relaxation (8 atoms): 10 s on 4 vCPUs (Intel Xeon).", "VASP, optB86b-vdW relaxation (8 atoms, 250 k-points, 3 steps): 68 s on 16 vCPUs (Intel Xeon).", "VASP, optB86b-vdW single point with band energies (8 atoms, 432 k-points, bands at 69 k-points): 49 s on 16 vCPUs (AMD EPYC).", "Together these used 64 vCPU-minutes."]}}